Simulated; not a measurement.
{"formula": "CsCaPO4", "space_group": "P2_1/m", "property": "effective masses", "method": {"name": "r²SCAN without spin–orbit coupling or phonons, as the bare bands' conductivity masses, averaged over each edge's carriers at 300 K", "program": "The DFT code and BoltzTraP2 26.3.1", "known_error": "We have no test on bands as narrow as its holes', whose masses depend strongly on the functional, and whose real carriers often hop as small polarons, while in our tests the electrons' masses of 12 semiconductors were 8% off HSE06's."}, "notes": ["A carrier's mass is the harmonic mean over directions.", "The distance to the next band is the least at one k-point, among the states within 0.1 eV of the edge.", "The remaining notes are on the crystal's structure and ground state.", "The gap in r²SCAN is typically 20 to 30% too narrow, by our tests."], "values": {"electron_mass_mₑ": 0.51, "electron_masses_by_direction_mₑ": {"at 8° from the normal to the bc plane": 0.46, "along b": 0.5, "at 8° from c": 0.6}, "electron_density_of_states_mass_mₑ": 0.51, "effective_density_of_conduction_states_at_300_K_per_cm3": 9.1e+18, "conduction_bottom_at": "Γ", "distance_to_the_next_conduction_band_eV": 0.74, "hole_mass_mₑ": 13, "hole_masses_by_direction_mₑ": {"along b": 9.8, "at 3° from a": 12, "at 3° from the normal to the ab plane": 22}, "hole_density_of_states_mass_mₑ": 13, "effective_density_of_valence_states_at_300_K_per_cm3": 1.1e+21, "valence_top_at": "Γ", "distance_to_the_next_valence_band_eV": 0.0}, "structure": {"cell": {"a": 5.59, "b": 5.738, "c": 7.899, "beta": 108.23}, "sites": [["Cs", "2e", 0.1991, 0.25, 0.4306], ["Ca", "2e", 0.2775, 0.25, 0.9626], ["P", "2e", 0.7262, 0.25, 0.8465], ["O", "2e", 0.8873, 0.25, 0.72], ["O", "2e", 0.9045, 0.25, 0.0404], ["O", "4f", 0.45, 0.5347, 0.1814]], "relaxed_in": "r²SCAN", "starting_structure": "a calculated one from the Alexandria database"}, "ground_state": {"method": "r²SCAN", "program": "dft", "energy_above_hull_meV_per_atom": 0, "magnetic_order": "none"}, "run_times": {"this_property": ["r²SCAN single point with band energies, 5 runs (14 atoms, 36 k-points): from 7 s (bands at 279 k-points) to 14 s (bands at 70 k-points) on 16 vCPUs, summing to 53 s.", "r²SCAN single point with band energies (14 atoms, 36 k-points, bands at 42 k-points): 18 s on 4 vCPUs (Intel Xeon).", "BoltzTraP2, band interpolation and Boltzmann transport (14 atoms, 7 bands, 547 irreducible k-points): 23 s on 4 vCPUs (Intel Xeon).", "Together these used 17 vCPU-minutes."]}}